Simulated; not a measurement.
{"formula": "La3CuGeSe7", "space_group": "P6_3", "property": "relaxed structure and ground state", "method": {"name": "BLYP", "program": "dft", "in_general": "The crystal is relaxed with density functional theory in a plane-wave PAW code, using BLYP, a GGA functional, with spin. DFT starts from a learned potential's guess (PET-MAD or PET-OMat) where that lies near the starting structure, and from the starting structure too where the guess goes far. A few collinear magnetic orders are tried wherever a moment survives, and the relaxation keeps the starting symmetry unless such an order lowers it. All this is at 0 K, for perfectly ordered crystals, without zero-point energy, spin–orbit coupling, a Hubbard U or long-range dispersion forces."}, "values": {"volume_Å3_per_atom": 28.08, "density_g_per_cm3": 5.45, "formation_energy_eV_per_atom": -1.43, "band_gap_eV": 1.13, "least_direct_gap_eV": 1.16, "magnetic_order": "none"}, "structure": {"cell": {"a": 11.003, "c": 6.427}, "sites": [["La", "6c", 0.1282, 0.3548, 0], ["Cu", "2a", 0, 0, 0.0433], ["Ge", "2b", "1/3", "2/3", 0.415], ["Se", "2b", "1/3", "2/3", 0.788], ["Se", "6c", 0.0917, 0.2512, 0.5314], ["Se", "6c", 0.1036, 0.5833, 0.2583]], "relaxed_in": "BLYP", "starting_structure": "a measured one from the Crystallography Open Database", "before_relaxation": {"space_group": "P6_3", "cell": {"a": 10.725, "c": 6.133}, "sites": [["La", "6c", 0.1296, 0.3563, 0], ["Cu", "2a", 0, 0, 0.0308], ["Ge", "2b", "1/3", "2/3", 0.4151], ["Se", "2b", "1/3", "2/3", 0.794], ["Se", "6c", 0.0925, 0.2543, 0.5158], ["Se", "6c", 0.1014, 0.5807, 0.2646]]}}, "measured": ["Measured at an unlisted temperature: a = 10.725 Å and c = 6.133 Å (Journal of Alloys and Compounds 335, 5, 2002; COD 1531982). The relaxed volume is 10.3% larger. In the measured cell, the relaxed fractional coordinates put every atom within 0.09 Å of its measured place."], "notes_on_the_results": {"notes": ["Relaxed La₃CuGeSe₇: space group P6_3, 24 atoms in the primitive cell, 28.08 Å³ per atom, 5.45 g/cm³", "Neighbours: La has 8 Se at 3.05 to 3.56 Å and 1 Cu at 3.44 Å. Cu has 3 Se at 2.42 Å, 2 Cu at 3.21 Å and 3 La at 3.44 Å [CuSe₃ trigonal plane]. Ge has 4 Se (1 at 2.40 and 3 at 2.43 Å) [GeSe₄ tetrahedron, angles 104 to 114°]. Se1 has 1 Ge at 2.40 Å and 3 La at 3.31 Å. Se2 has 1 Cu at 2.42 Å and 4 La (3 at 3.05 to 3.17 and 1 at 3.56 Å). Se3 has 1 Ge at 2.43 Å and 3 La (1 at 3.14, 1 at 3.22 and 1 at 3.33 Å).", "Formation energy: −1.430 eV per atom, from double hcp La (space group P6_3/mmc), fcc Cu (space group Fm-3m), Ge (space group Fd-3m) and trigonal Se (space group P3_121).", "Magnetism: no moments survive from a start with parallel spins.", "Band gap (BLYP): 1.13 eV, indirect, from a point near k = (0, 0, 0.14) to a point near k = (0, 0, 0.34). At their nearest, the two edges' k-points lie 0.20 Å⁻¹ apart. The least direct gap is 1.16 eV, at a point near k = (0, 0, 0.33). Here k is in the reciprocal axes of the conventional cell."]}, "run_times": {"this_calculation": ["The learned potential PET-MAD, first guess at the structure, which DFT may not use (24 atoms): 16 s on 4 vCPUs (Intel Xeon).", "BLYP single point, 2 runs (24 atoms): 1.8 min (96 k-points) and 1.9 min (36 k-points, spin-polarised) on 4 vCPUs (Intel Xeon).", "BLYP relaxation (24 atoms, 36 k-points, 8 steps): 43 s on 16 vCPUs (AMD EPYC).", "BLYP single point with band energies (24 atoms, 16 k-points, bands at 38 k-points): 22 s on 16 vCPUs (AMD EPYC).", "BLYP single point with band energies (24 atoms, 16 k-points, bands at 18 k-points): 84 s on 4 vCPUs (Intel Xeon).", "Together these used 39 vCPU-minutes."]}}